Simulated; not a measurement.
{"formula": "YZr5In6", "space_group": "Immm", "property": "plasma frequency and Fermi velocity", "method": {"name": "r²SCAN", "program": "The DFT code and BoltzTraP2 26.3.1", "known_error": "In our tests on 28 metals, its plasma frequencies missed the measured ones by 13% in the median and were mostly too high, most of all in the magnets Fe and FeSn, at 1.7 and 2.6 times the measured."}, "notes": ["BoltzTraP2 interpolated the bands from 901 irreducible k-points. The sums over the Fermi surface are at 300 K, without spin–orbit coupling. The plasma frequency is Drude's, unscreened. All electrons are taken to have one mean free path λ, which isn't calculated. Correlations that make electrons heavier are left out.", "These are the figures of the magnetic order that is given, and can change much with that order."], "caution": "The crystal's structure or ground state is in some doubt; see the notes after the results.", "structure": {"cell": {"a": 4.51, "b": 8.899, "c": 13.506}, "sites": [["Y", "2a", 0, 0, 0], ["Zr", "2d", 0.5, 0, 0.5], ["Zr", "4i", 0, 0, 0.3342], ["Zr", "4j", 0.5, 0, 0.1722], ["In", "4h", 0, 0.2465, 0.5], ["In", "8l", 0, 0.2517, 0.168]], "relaxed_in": "r²SCAN", "starting_structure": "a calculated one from the Alexandria database"}, "values": {"plasma_frequency_eV": 3.75, "rms_fermi_velocity_1e5_m_per_s": 4.39, "resistivity_times_mean_free_path_1e-16_ohm_m2": 16.8, "lowest_plasma_frequency_eV": 3.5, "highest_plasma_frequency_eV": 4.07, "resistivity_times_mean_free_path_along_best_axis_1e-16_ohm_m2": 14.1, "resistivity_times_mean_free_path_along_worst_axis_1e-16_ohm_m2": 18.7, "spin_polarisation_of_current_percent": 20}, "ground_state": {"method": "r²SCAN", "program": "dft", "energy_above_hull_meV_per_atom": 32, "magnetic_order": "ferromagnetic", "kind_of_order_is_decided_in_this_method": false}, "notes_on_the_results": {"notes": ["The plasma frequency is 4.07 eV along a, 3.67 along c and 3.50 along b, with a root mean square of 3.75.", "The resistivity times λ is 14.1 × 10⁻¹⁶ Ω m² along a, 18.3 along c and 18.7 along b, with a harmonic mean of 16.8.", "The mean plasma frequency is 2.91 eV for the majority spin and 2.37 eV for the minority spin, which add in squares. In these sums the two spins have 0.30 and 0.34 states per eV and atom, with root-mean-square velocities of 4.97 and 3.81 × 10⁵ m/s. With one relaxation time, the current's spin polarisation is 20%, in favour of the majority spin.", "The remaining notes are on the crystal's structure and ground state.", "The magnetic order is undecided, since the lowest states are too close to rank with confidence. DFT often gives a metal weak moments that the real one lacks, so this one's may not be real."]}, "run_times": {"this_property": ["r²SCAN single point with band energies, 7 runs (12 atoms, 576 k-points, spin-polarised): from 26 s (bands at 135 k-points) to 3.4 min (bands at 901 k-points) on 16 vCPUs, summing to 8.2 min.", "BoltzTraP2, band interpolation and Boltzmann transport, 4 runs (12 atoms): from 6 s (15 bands, 58 irreducible k-points) to 9 s (16 bands, 901 irreducible k-points) on 4 vCPUs (AMD EPYC), summing to 30 s.", "Together these used 2.2 vCPU-hours."]}}